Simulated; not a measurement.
{"title": "A matched pair for the selective deposition of Ru: RuCpEt(CO)₂, with no inhibitor, on oxidised W and on SiO₂", "precursor": "RuCpEt(CO)₂ [dicarbonyl(cyclopentadienyl)(ethyl)ruthenium]", "co-reactant": "H₂ [hydrogen]", "series": ["Selective deposition: RuCpEt(CO)₂ [dicarbonyl(cyclopentadienyl)(ethyl)ruthenium], with no inhibitor, on two surfaces. The first is each member in turn, and the second is amorphous SiO₂ with 4.1 OH per nm²", "Selective deposition: each precursor, with no inhibitor, on two surfaces. The first is amorphous WO₃ with 4.1 OH per nm² (a model of tungsten's native oxide), and the second is amorphous SiO₂ with 4.1 OH per nm²"], "method": "Plane-wave PAW DFT, on periodic slabs. Learned potentials quenched any glass and proposed the poses and paths, and r²SCAN+rVV10 refined the lowest, so it gives the structures, bond lengths and charges. The other functionals' energies are single points on those structures, with hybrids only where the slab has a gap. A lower pose or path may exist, and only a few sorts of first reaction were searched.", "known_errors": "Such calculations failed our test of whether they predict a measured selectivity. A kinetic rule, which we fixed beforehand, turned their energies into a call of growth on one surface, on the other, or with no selectivity. It was right for 22 of 50 published cases (44%), where always saying “no selectivity” is right for 25. Of the 25 selective cases it got 6 and had 3 backwards, and it called 9 of the other 25 selective. Where all the functionals agreed it was right for 19 of 38. On 24 further cases it got 11, as does that same guess. This tests the slabs, the energies and that rule together, and says nothing of any one energy's accuracy. The simpler comparisons of rates that are given here weren't tested themselves, and neither they nor the methods' agreement should be read as a forecast of whether or where a film grows. Each surface is one small, ideal patch, which is taken to stay as it is. A rate is that of the most reactive site that was found, however scarce, so a face with few such sites can seem as reactive as one with many. Steps, grain boundaries, dirt, later reactions, the precursor's decomposition in the gas and the growth of nuclei are left out, so a ratio of first steps' rates isn't a film's selectivity. This method's transition states missed our check against measurements: r²SCAN+rVV10 put 18 of 19, mostly of small molecules on silicon and metals, lower against the gas than experiments do, and was off by 0.38 eV on average (76% of their mean size, or 3.7 decades in a rate at 250 °C), and rev-vdW-DF2 by 0.30 eV (59%). A second check judged r²SCAN+rVV10's mean errors by pass marks that we fixed beforehand. Its measurements are mostly of small molecules, and its desorptions mostly of weakly bound ones, near 200 K. The 55 free-energy barriers to desorption from metals were 22% off, mostly too high, which passes, but is no better than guessing one value for all (rev-vdW-DF2 was 30% off, mostly too low, and misses). Without Au and Ag r²SCAN+rVV10's error is 32%, which would miss. The 31 on bare oxides and graphite were 18% off, which passes (rev-vdW-DF2 was 29% off, and misses). The 20 prefactors of desorption were 1.5 decades off, mostly too high, which only just passes, but is no better than guessing one value for all. The 16 free-energy barriers to a first reaction on metals were 26% off, mostly too low, which misses (rev-vdW-DF2 was 26% off, mostly too low, and misses). The 14 free-energy barriers to a layer's decomposition on metals were 51% off, mostly too high, which misses, and is no better than guessing one value for all (rev-vdW-DF2 was 50% off, and misses). The worst was four times too high, in a perfect layer that left its fragments no free site, and 3 more layers gave no value. The 10 chances that a precursor reacts at a collision were 4.2 decades off, too high in 8, which misses, and is no better than guessing one value for all (rev-vdW-DF2 was 4.0 decades off, too high in 8, and misses). About half of those references are our estimates from the dose that saturates a face, whereas the calculation is for its best site. The 12 chances that H₂ or CH₄ reacts at a collision with a metal were 1.6 decades off, too high in 12, which passes (rev-vdW-DF2 was 1.0 decades off, too high in 10, and passes). The 43 full layers' densities were 27% off, which misses. On metals the outcome was right for 42 of 43 molecules that react on heating, and 18 of 27 that leave whole, which misses. Another 5 of its slowest cases hadn't ended. No rate was checked for a precursor of Mo, Ru or Hf, on a native oxide, or for any precursor on a layer. The SiO₂ slab isn't in its lowest form. The values here count from the slab as it was prepared, unless they say otherwise.", "definitions": "Energies are electronic ones, in eV, with no zero-point term. A binding energy, a top and a reaction energy count from the surface and the molecule apart, and are negative where they lie lower. A reaction's top is its highest saddle, or what stands in for one, and its products may lie higher still. Its barrier is that top above the whole molecule's bound state, as it's given. No barrier was searched between that state and the gas or a path's start, so the desorption barrier is taken as the binding's size. A reaction's values are those of the site where its path was followed, and its product may lie lower at another. A table of the fastest reaction's rates takes each method's own fastest at each temperature. A star marks what is bound to the surface, and ·H a molecule or ligand that has taken up a hydrogen.", "rates": {"about": "Rates are by transition-state theory, from each named method's energies on r²SCAN+rVV10's structures, with a value for each temperature. The spread is the range of the methods' logarithms. rev-vdW-DF2 and optB88-vdW are close kin, so their agreement shows little. Gases are ideal, with their translation, rigid rotation, symmetry number and spin. Calculated vibrations are r²SCAN+rVV10's harmonic ones, of the whole molecule and of the surface's light atoms that it engages. A small imaginary one counts as real, and any under 50 cm⁻¹ is raised to that. Estimated vibrations come from a rule of ours, which turns a gas's rigid motions into soft vibrations and is fitted to calculated ones, so their prefactors are only typical ones. On 919 calculated states, most of them outside that fit, it misses the free energy's thermal part by 12% on average (about 13-fold in a rate at 280 °C), and by far more with bulky ligands, so it's shifted to match a like calculated state where there is one. Where H₂ meets a precursor's fragment, the estimate for a top or an added product is instead the median of the like calculated ones, which misses those by 7% on average. Every site is taken to cover 0.2 nm², to match the calculated one, to ignore its neighbours and to trap each molecule that strikes it while it's empty. Desorption follows from that by detailed balance. “At once” marks a constant over kT/h, about 10¹³ s⁻¹, where this theory fails and no spread is given. A reaction's rate is how fast an unreacted site is converted for good, if that were its only reaction. A product can fall back until its by-product leaves, or until a further step uses it up, which is assumed to take a second. Only the time that a site spends unreacted is counted, so a rate can exceed that step's. The rate includes the wait for a molecule, so it can't exceed the collisions, and methods that all reach that limit may still differ on the barrier. Tunnelling, other conformers and a weakly bound molecule's free gliding are left out, so the spread isn't the whole error. These are single steps on an ideal face, and not rates of growth.", "celsius": [150, 250, 350], "pressures_Pa": {"precursor": 10, "co-reactant": 100}}, "surfaces": {"oxidised W": {"is": "amorphous WO₃ with 4.1 OH per nm² (a model of tungsten's native oxide)", "note": "This is one patch of 1.5 nm² of one glass, whose sites differ from each other and from other patches'. All of its W is W(VI), where a real native oxide has lower oxides and the metal beneath it, which can take or give electrons.", "slab's_band_edges_from_the_vacuum_eV": {"r²SCAN+rVV10": {"highest_filled": -8.19, "lowest_empty": -5.36}, "HSE06-D3(BJ)": {"highest_filled": -8.97, "lowest_empty": -5.14}}}, "SiO₂": {"is": "amorphous SiO₂ with 4.1 OH per nm²", "note": "This is one patch of 1.5 nm² of one glass, whose sites differ from each other and from other patches'. It has strained small rings, and hollows about 5 Å deep.", "slab's_band_edges_from_the_vacuum_eV": {"r²SCAN+rVV10": {"highest_filled": -8.15, "lowest_empty": -1.93}, "HSE06-D3(BJ)": {"highest_filled": -9.09, "lowest_empty": -1.75}}}}, "precursor_on_the_clean_surfaces": {"oxidised W": {"cell": "1.46 nm², 105 atoms before the gas, 1×1 k-points and 540 eV", "doubts": ["Some of these results are doubtful; see the notes after them."], "whole_molecule": {"held_by": "1 hydrogen bond between its O and the face's H", "shortest_distances_Å": {"its O to the face's H": 1.96}, "bader_charge_of_the_bound_molecule_e": 0.03, "binding_energy_eV": {"r²SCAN+rVV10": -0.82, "rev-vdW-DF2": -0.66, "optB88-vdW": -0.93, "HSE06-D3(BJ)": -0.95, "spread": "0.29 eV (35%)"}, "vibrations": "calculated", "desorption": {"log10_prefactor_per_second_at_250_C": 18.1, "log10_rate_constant_per_second": {"r²SCAN+rVV10": [9.8, 11.4, 12.5], "rev-vdW-DF2": [11.7, 13.0, "at once"], "optB88-vdW": [8.4, 10.3, 11.5], "HSE06-D3(BJ)": [8.2, 10.1, 11.4], "spread": [3.5, 2.9, null]}}}, "fastest_reaction_by_r²SCAN+rVV10_at_250_C": {"equation": "O–H* + RuCpEt(CO)₂ → O–Ru(C₅H₅)(CO)₂* + C₂H₆", "doubts": ["Some of these results are doubtful; see the notes after them."], "sort": "exchange of its Et with the face's O–H", "lengths_at_its_top_Å": {"O–H, parting": 1.37, "Ru–C, parting": 2.3, "H–C, forming": 1.51, "Ru–O, forming": 3.04}, "barrier_eV": {"r²SCAN+rVV10": 0.77, "rev-vdW-DF2": 0.7, "optB88-vdW": 0.74, "HSE06-D3(BJ)": 0.77, "spread": "0.07 eV (9%)"}, "reaction_energy_with_the_by_product_in_the_gas_eV": {"r²SCAN+rVV10": -1.54, "rev-vdW-DF2": -1.39, "optB88-vdW": -1.64, "HSE06-D3(BJ)": -1.7, "spread": "0.31 eV (20%)"}, "desorption_barrier_of_the_by_product_eV": {"r²SCAN+rVV10": 0.3, "rev-vdW-DF2": 0.26, "optB88-vdW": 0.39, "HSE06-D3(BJ)": 0.35, "spread": "0.13 eV (43%)"}, "vibrations": "calculated", "log10_prefactor_per_second_at_250_C": 13.2, "notes_on_the_results": {"doubts": ["Another proposed path, which might be lower, came to nothing in DFT."]}}, "log10_rate_of_the_fastest_reaction_per_site_per_second": {"r²SCAN+rVV10": [0.0, -0.2, -0.3], "rev-vdW-DF2": [-1.2, -1.2, -1.1], "optB88-vdW": [1.6, 1.1, 0.8], "HSE06-D3(BJ)": [1.5, 1.0, 0.7], "spread": [2.8, 2.3, 1.9]}, "other_reactions": [{"equation": "RuCpEt(CO)₂ → Ru(C₅H₅)(CO)₂* + Et*", "doubts": ["Some of these results are doubtful; see the notes after them."], "r²SCAN+rVV10": {"reaction_energy_eV": -0.09}, "notes_on_the_results": {"doubts": ["Its top is a constrained structure, and no saddle.", "At 250 °C its product mostly falls back."]}}, {"equation": "RuCpEt(CO)₂ → Ru(C₅H₅)Et(CO)* + CO", "r²SCAN+rVV10": {"reaction_energy_with_the_by_product_in_the_gas_eV": 0.99}}], "notes_on_the_results": {"doubts": ["D3's coefficients for W switch near these structures, by a step of about 0.13 eV for each such atom, so HSE06-D3(BJ)'s values are less sure."]}}, "SiO₂": {"cell": "1.45 nm², 101 atoms before the gas, 1×1 k-points and 540 eV", "doubts": ["Some of these results are doubtful; see the notes after them."], "whole_molecule": {"held_by": "2 hydrogen bonds between its O and the face's H", "shortest_distances_Å": {"its O to the face's H": 1.78}, "bader_charge_of_the_bound_molecule_e": 0.03, "binding_energy_eV": {"r²SCAN+rVV10": -1.08, "rev-vdW-DF2": -0.96, "optB88-vdW": -1.32, "HSE06-D3(BJ)": -1.16, "ωB97M-V": -1.03, "spread": "0.36 eV (33%)"}, "vibrations": "calculated", "desorption": {"log10_prefactor_per_second_at_250_C": 19.2, "log10_rate_constant_per_second": {"r²SCAN+rVV10": [7.8, 10.0, 11.4], "rev-vdW-DF2": [9.1, 11.1, 12.4], "optB88-vdW": [4.9, 7.6, 9.5], "HSE06-D3(BJ)": [6.8, 9.2, 10.8], "ωB97M-V": [8.3, 10.4, 11.8], "spread": [4.2, 3.5, 2.9]}}}, "fastest_reaction_by_r²SCAN+rVV10_at_250_C": {"equation": "O–H* + RuCpEt(CO)₂ → O–Ru(C₅H₅)(CO)₂* + C₂H₆", "doubts": ["Its top is the highest structure on the lowest way through all that DFT's search calculated, and may be no true saddle.", "Some of these results are doubtful; see the notes after them."], "sort": "exchange of its Et with the face's O–H", "lengths_at_its_top_Å": {"O–H, parting": 1.42, "Ru–C, parting": 2.34, "H–C, forming": 1.39, "Ru–O, forming": 3.1}, "barrier_eV": {"r²SCAN+rVV10": 1.19, "rev-vdW-DF2": 1.11, "optB88-vdW": 1.16, "HSE06-D3(BJ)": 1.22, "ωB97M-V": 1.09, "spread": "0.13 eV (11%)"}, "reaction_energy_with_the_by_product_in_the_gas_eV": {"r²SCAN+rVV10": -1.17, "rev-vdW-DF2": -1.12, "optB88-vdW": -1.42, "HSE06-D3(BJ)": -1.27, "ωB97M-V": -1.4, "spread": "0.30 eV (26%)"}, "desorption_barrier_of_the_by_product_eV": {"r²SCAN+rVV10": 0.19, "rev-vdW-DF2": 0.16, "optB88-vdW": 0.24, "HSE06-D3(BJ)": 0.19, "ωB97M-V": 0.19, "spread": "0.08 eV (42%)"}, "vibrations": "calculated", "log10_prefactor_per_second_at_250_C": 14.1, "notes_on_the_results": {"doubts": ["An approximate top stands in for its transition state, so its rate is rough."]}}, "log10_rate_of_the_fastest_reaction_per_site_per_second": {"r²SCAN+rVV10": [-2.1, -2.0, -1.8], "rev-vdW-DF2": [-2.5, -2.2, -2.0], "optB88-vdW": [1.0, 0.6, 0.4], "HSE06-D3(BJ)": [-1.5, -1.5, -1.4], "ωB97M-V": [-1.5, -1.4, -1.4], "spread": [3.5, 2.8, 2.4]}, "other_reactions": [{"equation": "O–H* + RuCpEt(CO)₂ → O–RuEt(CO)₂* + CpH", "doubts": ["Some of these results are doubtful; see the notes after them."], "r²SCAN+rVV10": {"reaction_energy_with_the_by_product_in_the_gas_eV": 1.08, "the_same_with_the_product_settled_to_a_lower_form_which_the_rates_do_not_use_eV": 0.85}, "notes_on_the_results": {"doubts": ["Its rate has the by-product leave before the product takes its settled form, which has more bonds to the face. If the two go together, the reaction may last more readily than its rate says, by up to 2.1 decades in r²SCAN+rVV10 at 250 °C."]}}, {"equation": "RuCpEt(CO)₂ → Ru(C₅H₅)Et(CO)* + CO", "r²SCAN+rVV10": {"reaction_energy_with_the_by_product_in_the_gas_eV": 1.46, "the_same_with_the_product_settled_to_a_lower_form_which_the_rates_do_not_use_eV": 1.31}}], "notes_on_the_results": {"doubts": ["D3's coefficients for Ru switch near these structures, by a step of about 0.08 eV for each such atom, so HSE06-D3(BJ)'s values are less sure."]}}}, "co_reactant_on_the_clean_surface": {"oxidised W": {"cell": "1.46 nm², 105 atoms before the gas, 1×1 k-points and 540 eV", "doubts": ["Some of these results are doubtful; see the notes after them."], "whole_molecule": {"held_by": "no bond or hydrogen bond, going by distances", "shortest_distances_Å": {"its H to the face's H": 2.03}, "bader_charge_of_the_bound_molecule_e": 0.01, "binding_energy_eV": {"r²SCAN+rVV10": -0.1, "rev-vdW-DF2": -0.09, "optB88-vdW": -0.11, "HSE06-D3(BJ)": -0.12, "ωB97M-V": -0.1, "spread": "0.03 eV (30%)"}, "vibrations": "calculated", "desorption": {"log10_rate_constant_per_second": {"r²SCAN+rVV10": ["at once", "at once", "at once"], "rev-vdW-DF2": ["at once", "at once", "at once"], "optB88-vdW": ["at once", "at once", "at once"], "HSE06-D3(BJ)": [12.9, 13.0, 13.0], "ωB97M-V": ["at once", "at once", "at once"]}}}, "fastest_reaction_by_r²SCAN+rVV10_at_250_C": {"equation": "OH* + H₂ → H* + H₂O", "doubts": ["Some of these results are doubtful; see the notes after them."], "sort": "condensation of its H–H with the face's O–H group", "lengths_at_its_top_Å": {"H–H, parting": 0.91, "H–O, forming": 1.34, "W–H, forming": 1.92}, "barrier_eV": {"rev-vdW-DF2": 1.65, "optB88-vdW": 1.72, "HSE06-D3(BJ)": 1.66, "ωB97M-V": 1.85}, "top_eV": {"rev-vdW-DF2": 1.56, "optB88-vdW": 1.61, "HSE06-D3(BJ)": 1.53, "ωB97M-V": 1.75}, "reaction_energy_with_the_by_product_in_the_gas_eV": {"r²SCAN+rVV10": 1.24, "rev-vdW-DF2": 1.17, "optB88-vdW": 1.23, "HSE06-D3(BJ)": 0.98, "ωB97M-V": 1.02, "spread": "0.26 eV (21%)"}, "vibrations": "calculated and estimated", "notes_on_the_results": {"doubts": ["A constrained structure stands in for its transition state, so its rate is rough."]}}, "other_reactions": [{"equation": "H₂ → H* + H*", "r²SCAN+rVV10": {"top_eV": 1.65, "reaction_energy_eV": 0.95}, "notes_on_the_results": {"doubts": ["At 250 °C its product mostly falls back."]}}], "notes_on_the_results": {"doubts": ["D3's coefficients for W switch near these structures, by a step of about 0.12 eV for each such atom, so HSE06-D3(BJ)'s values are less sure."]}}}, "co_reactant_on_what_the_precursor_leaves_at_250_C": {"oxidised W": {"the_fragment": "It's the product of O–H* + RuCpEt(CO)₂ → O–Ru(C₅H₅)(CO)₂* + C₂H₆. The fragment is taken as given. By r²SCAN+rVV10 at 250 °C and 10 Pa it forms at 10^-0.2 s⁻¹ for each site. That first reaction has doubts of its own. An atom that is called the face's may be the fragment's.", "cell": "1.46 nm², 119 atoms before the gas, 1×1 k-points and 540 eV", "doubts": ["Some of these results are doubtful; see the notes after them."], "whole_molecule": {"held_by": "no bond or hydrogen bond, going by distances", "shortest_distances_Å": {"its H to the face's H": 2.04}, "bader_charge_of_the_bound_molecule_e": 0.01, "binding_energy_eV": {"r²SCAN+rVV10": -0.1, "rev-vdW-DF2": -0.09, "optB88-vdW": -0.12, "HSE06-D3(BJ)": -0.12, "ωB97M-V": -0.11, "spread": "0.03 eV (30%)"}, "vibrations": "calculated", "desorption": {"log10_rate_constant_per_second": {"r²SCAN+rVV10": ["at once", "at once", "at once"], "rev-vdW-DF2": ["at once", "at once", "at once"], "optB88-vdW": ["at once", "at once", "at once"], "HSE06-D3(BJ)": ["at once", "at once", "at once"], "ωB97M-V": ["at once", "at once", "at once"]}}}, "fastest_reaction_by_r²SCAN+rVV10_at_250_C": {"equation": "Ru(C₅H₅)(CO)₂* + H₂ → RuH(C₅H₅)(CO)₂* + H*, with that H on an atom that held the fragment, and then RuC₇H₆O₂ leaves to the gas", "doubts": ["Some of these results are doubtful; see the notes after them."], "sort": "scission of its H–H bond across the fragment's bond to the face", "lengths_at_its_top_Å": {"H–H, parting": 0.76, "H–O, forming": 2.08, "Ru–H, forming": 2.37}, "barrier_eV": {"r²SCAN+rVV10": 1.18, "rev-vdW-DF2": 1.16, "optB88-vdW": 1.16, "HSE06-D3(BJ)": 1.19, "ωB97M-V": 1.11, "spread": "0.08 eV (7%)"}, "top_eV": {"r²SCAN+rVV10": 1.08, "rev-vdW-DF2": 1.06, "optB88-vdW": 1.04, "HSE06-D3(BJ)": 1.07, "ωB97M-V": 1.0, "spread": "0.08 eV (7%)"}, "reaction_energy_with_the_by_product_in_the_gas_eV": {"r²SCAN+rVV10": 0.65, "rev-vdW-DF2": 0.59, "optB88-vdW": 0.88, "HSE06-D3(BJ)": 0.87, "ωB97M-V": 0.73, "spread": "0.29 eV (45%)"}, "desorption_barrier_of_the_by_product_eV": {"r²SCAN+rVV10": 0.87, "rev-vdW-DF2": 0.77, "optB88-vdW": 1.0, "HSE06-D3(BJ)": 1.05, "ωB97M-V": 0.95, "spread": "0.28 eV (32%)"}, "vibrations": "calculated", "log10_prefactor_per_second_at_250_C": 12.4, "notes_on_the_results": {"doubts": ["Its by-product was taken away and the rest relaxed. A short scan of any bond that held it met nothing harder than the reaction itself, but no saddle was searched for, so the rate is an upper limit.", "Its reaction energy is that of a lower form of the product, to which no way was calculated."]}}, "log10_rate_of_the_fastest_reaction_per_site_per_second": {"r²SCAN+rVV10": [-8.6, -6.0, -4.3], "rev-vdW-DF2": [-8.4, -5.9, -4.1], "optB88-vdW": [-5.6, -3.9], "HSE06-D3(BJ)": [-8.5, -6.0, -4.2], "ωB97M-V": [-7.7, -5.3, -3.6]}, "other_reactions": [{"equation": "Ru(C₅H₅)(CO)₂* + H₂ → RuH(CO)₂* + CpH", "no_result": "DFT followed it, but its top, its product or its rate was unsound, so its values are left out. As calculated it wasn't clearly faster than those that are given, though it might be."}], "notes_on_the_results": {"doubts": ["D3's coefficients for W switch near these structures, by a step of about 0.13 eV for each such atom, so HSE06-D3(BJ)'s values are less sure."]}}, "SiO₂": {"the_fragment": "It's the product of O–H* + RuCpEt(CO)₂ → O–Ru(C₅H₅)(CO)₂* + C₂H₆. The fragment is taken as given. By r²SCAN+rVV10 at 250 °C and 10 Pa it forms at 10^-2.0 s⁻¹ for each site. That first reaction has doubts of its own. An atom that is called the face's may be the fragment's.", "cell": "1.45 nm², 115 atoms before the gas, 1×1 k-points and 540 eV", "whole_molecule": {"held_by": "no bond or hydrogen bond, going by distances", "shortest_distances_Å": {"its H to the face's H": 2.19}, "bader_charge_of_the_bound_molecule_e": 0.01, "binding_energy_eV": {"r²SCAN+rVV10": -0.1, "rev-vdW-DF2": -0.09, "optB88-vdW": -0.11, "HSE06-D3(BJ)": -0.11, "ωB97M-V": -0.1, "spread": "0.02 eV (20%)"}, "vibrations": "calculated", "desorption": {"log10_rate_constant_per_second": {"r²SCAN+rVV10": ["at once", "at once", "at once"], "rev-vdW-DF2": ["at once", "at once", "at once"], "optB88-vdW": ["at once", "at once", 13.1], "HSE06-D3(BJ)": ["at once", "at once", 13.1], "ωB97M-V": ["at once", "at once", "at once"]}}}, "fastest_reaction_by_r²SCAN+rVV10_at_250_C": {"equation": "Ru(C₅H₅)(CO)₂* + H₂ → RuH(C₅H₅)(CO)₂* + H*, with that H on an atom that held the fragment, and then RuC₇H₆O₂ leaves to the gas", "doubts": ["Some of these results are doubtful; see the notes after them."], "sort": "scission of its H–H bond across the fragment's bond to the face", "lengths_at_its_top_Å": {"H–H, parting": 0.76, "H–O, forming": 2.11, "Ru–H, forming": 2.37}, "barrier_eV": {"r²SCAN+rVV10": 1.15, "rev-vdW-DF2": 1.13, "optB88-vdW": 1.13, "HSE06-D3(BJ)": 1.19, "ωB97M-V": 1.19, "spread": "0.06 eV (5%)"}, "top_eV": {"r²SCAN+rVV10": 1.06, "rev-vdW-DF2": 1.04, "optB88-vdW": 1.02, "HSE06-D3(BJ)": 1.08, "ωB97M-V": 1.09, "spread": "0.07 eV (7%)"}, "reaction_energy_with_the_by_product_in_the_gas_eV": {"r²SCAN+rVV10": 0.25, "rev-vdW-DF2": 0.29, "optB88-vdW": 0.64, "HSE06-D3(BJ)": 0.24, "ωB97M-V": 0.35, "spread": "0.40 eV (160%)"}, "desorption_barrier_of_the_by_product_eV": {"r²SCAN+rVV10": 0.9, "rev-vdW-DF2": 0.83, "optB88-vdW": 1.1, "HSE06-D3(BJ)": 1.02, "ωB97M-V": 0.96, "spread": "0.27 eV (30%)"}, "vibrations": "calculated", "log10_prefactor_per_second_at_250_C": 12.0, "notes_on_the_results": {"doubts": ["Its by-product was taken away and the rest relaxed. A short scan of any bond that held it met nothing harder than the reaction itself, but no saddle was searched for, so the rate is an upper limit."]}}, "log10_rate_of_the_fastest_reaction_per_site_per_second": {"r²SCAN+rVV10": [-8.7, -6.1, -4.4], "rev-vdW-DF2": [-8.5, -6.0, -4.2], "optB88-vdW": [-8.3, -5.8, -4.1], "HSE06-D3(BJ)": [-8.9, -6.3, -4.5], "ωB97M-V": [-9.0, -6.4, -4.6], "spread": [0.7, 0.6, 0.5]}, "other_reactions": [{"equation": "Ru(C₅H₅)(CO)₂* + H₂ → RuH(CO)₂* + CpH", "r²SCAN+rVV10": {"top_eV": 1.81, "reaction_energy_with_the_by_product_in_the_gas_eV": 1.3}, "notes_on_the_results": {"doubts": ["At its path's end the fragment's metal has lost its last bond to the face, which the equation doesn't show."]}}]}}, "comparison": {"about": "These are calculated steps on ideal slabs, and no forecast of whether or where a film grows, even where the methods agree. A rule that we built on such steps called 22 of 50 published cases of selective deposition rightly (44%), where always saying “no selectivity” gets 25. What follows comes from the same states as the rates above. The precursor's uptake is how often an empty site gains it for at least a second. Where the bound molecule stays that long, every collision is assumed to count, less any that a calculated saddle before that state turns back. Otherwise it's the collisions times the chance of its likeliest reaction that leaves its central atom there. It has a range where a product can fall back or carry that atom off, or where the whole molecule, if it ignored its neighbours, would fill most sites but leaves within a second, as the further step that uses that state up takes a second or no time. Where r²SCAN+rVV10 has a by-product leave within that second, its calculated exit is the further step, and gives no range.", "log10_of_the_precursor's_uptake_on_oxidised W_over_that_on_SiO₂": {"r²SCAN+rVV10": [2.1, 1.7, 1.5], "rev-vdW-DF2": [1.3, 1.1, 0.9], "optB88-vdW": [0.5, 0.5, 0.4], "HSE06-D3(BJ)": [3.0, 2.5, 2.1], "spread": [2.5, 2.0, 1.7]}, "at_250_C": "By r²SCAN+rVV10, on oxidised W the precursor is taken up by reacting (O–H* + RuCpEt(CO)₂ → O–Ru(C₅H₅)(CO)₂* + C₂H₆), at about 10^0 s⁻¹. On oxidised W that reaction may have an easier way than the one that is given, so the rate may be too low. On SiO₂ the precursor is taken up by reacting (O–H* + RuCpEt(CO)₂ → O–Ru(C₅H₅)(CO)₂* + C₂H₆), at very roughly 10^-2 s⁻¹. On SiO₂ the top is approximate, so the rate is rough. Its calculated uptake is at least tenfold faster on oxidised W by r²SCAN+rVV10, rev-vdW-DF2 and HSE06-D3(BJ), but within tenfold on the two by optB88-vdW. It's over 1 s⁻¹ on both by optB88-vdW."}}